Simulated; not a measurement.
{"formula": "BaLa2ZnO5", "space_group": "I4/mcm", "property": "point defect", "of": {"defect": "K on Ba's site"}, "method": {"name": "HSE06 supercell at one k-point, with the atoms held where r²SCAN left them after a search in PBEsol, and corrected for its size", "program": "VASP 6.6.1, with our DFT code for the band gap and the permittivities, and pydefect 0.10.1 for the correction", "known_error": "Only two deep acceptors' levels were checked, which were 0.06 and 0.13 eV deeper than measured; it binds localised holes less deeply than our study in r²SCAN, by up to 2 eV in the widest gaps."}, "notes": ["Charges from +1 to −1 were calculated, in a supercell of 72 atoms whose images lie 9.8 Å apart. There, at one mean-value k-point, away from Γ, VASP relaxed ten defect structures with PBEsol, and then, with r²SCAN, the best at each charge that the defect held. A relaxation stops, often at its first step in the second functional, once it is predicted to gain under 4 meV more in the first or 8 meV in the second, and that gain is counted. One that runs out of steps may have up to 50 meV left. The size correction (after Kumagai and Oba) uses a static permittivity of 25 to 34 by axis.", "This K has no valence electron left to give once the defect's charge is −1, so at +1 the further holes are on the host's atoms. Only the nearest neighbours are listed, so longer bonds may be left out.", "The remaining notes are on the crystal's structure and ground state.", "The gap in r²SCAN is typically 20 to 30% too narrow, by our tests."], "caution": "Some of these results are doubtful; see the notes after them.", "structure": {"cell": {"a": 6.905, "c": 11.588}, "sites": [["Ba", "4a", 0, 0, 0.25], ["La", "8h", 0.1747, 0.6747, 0], ["Zn", "4b", 0, 0.5, 0.25], ["O", "4c", 0, 0, 0], ["O", "16l", 0.1452, 0.6452, 0.3661]], "relaxed_in": "r²SCAN", "starting_structure": "a measured one from the Crystallography Open Database"}, "values": {"host_band_gap_eV": 4.65, "stable_charges": [1, -1], "further_charges_may_be_stable": true, "transition_levels": [{"charges": "+1/-1", "above_valence_band_eV": 0.41, "below_conduction_band_eV": 4.24}]}, "ground_state": {"method": "r²SCAN", "program": "our DFT code", "energy_above_hull_meV_per_atom": 0, "magnetic_order": "none"}, "notes_on_the_results": {"notes": ["VASP then ran HSE06 on three of the defect's structures and on the perfect cell, with the atoms held. Those are the states that were stable in r²SCAN or might become so, and the hybrid hasn't tested any other charge. The valence-band top is the perfect cell's highest level, moved by r²SCAN's step from its k-point to the true top, and the gap of 4.7 eV is HSE06's by our DFT code.", "As the Fermi level rises through the gap, the defect's charge goes from +1 to −1. (+1/−1) lies 0.41 eV above the valence-band top and 4.24 eV below the conduction-band bottom. It takes more than one electron at once, but there the charge 0 lies 0.08 eV higher, so near that a negative U isn't shown.", "Counting from the valence-band top, the study from r²SCAN's energies, in the same gap, has (+1/0) unsettled at 0.10 eV; (0/−1) at 0.49 eV. That study's energy at a charge of 0 isn't plain r²SCAN's, whose self-interaction tends to spread a carrier. The trapped hole's energy is taken from its orbital, as calculated in the same structure without that carrier.", "At a charge of −1, it has 10 O at 2.92 to 3.06 Å and 4 Zn at 3.43 Å, where Ba had 10 O at 2.90 to 2.97 Å and 4 Zn at 3.45 Å. At a charge of +1, it has 8 O at 2.58 to 3.11 Å and 3 Zn at 3.28 to 3.54 Å, where Ba had 10 O at 2.90 to 2.97 Å and 4 Zn at 3.45 Å (of which 1 Zn is now 3.66 Å away and 2 O are now 3.25 to 3.30 Å away), and lies 0.3 Å off the site, and one O atom has moved 1.0 Å towards the defect's site, and two O have formed a bond of 1.53 Å.", "At a charge of +1, HSE06 leaves a force of 0.8 eV/Å, net of any in the perfect cell, on an atom, so that state might gain up to some tenths of an eV by relaxing. With self-interaction taken out, the study in r²SCAN traps a hole 0.49 eV from the valence-band top, at a charge of 0. Methods can differ by half an eV or more on such a carrier, even on one structure.", "Much of the conduction-band bottom lies on La, whose 4f levels r²SCAN misplaces, so the defect's levels are less sure than usual.", "HSE06 often makes so wide a gap too narrow, by a few tenths of an eV or, in the widest, by over 2 eV, so levels may lie further from one edge or both than is given, and one just inside the true gap may be missed."]}, "run_times": {"this_property": ["Our DFT code, r²SCAN single point (18 atoms, 32 k-points): 10 s on 4 vCPUs (AMD EPYC).", "Our DFT code, HSE06 single point with band energies (18 atoms, 16 k-points, bands at 1 k-point): 37 s on 16 vCPUs (AMD EPYC).", "Our DFT code, r²SCAN single point with band energies (18 atoms, 75 k-points, bands at 4 k-points): 11 s on 4 vCPUs (AMD EPYC).", "Our DFT code, r²SCAN DFPT Γ-point phonons, permittivity and Born charges with their ground state (18 atoms, 32 k-points, further k-points of its own for the field's response): 23 s on 16 vCPUs (AMD EPYC).", "pydefect, finite-size charge corrections, 16 runs: 2 to 6 s each on 4 vCPUs, summing to 42 s.", "Its runs, timed or not, include those on the perfect crystal, and the semilocal search for the defect's structures."]}}